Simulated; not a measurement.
{"formula": "SnWO4", "space_group": "Pnna", "property": "electronic permittivity and Born charges", "method": {"name": "HSE06 perturbation theory, with the ions held, on the structure from r²SCAN", "program": "dft", "known_error": "In our tests of HSE06 on 19 crystals without moments, the electronic permittivity was typically 2% from the measured one, and at worst 35% too low."}, "notes": ["The indices and the reflectance, at normal incidence, hold well below the gap and above the vibrations, and the polarisability is by Clausius and Mossotti's relation. A single permittivity is a mean over directions, and the single index and the reflectance follow from the mean electronic permittivity. The principal indices are listed lowest first, and the birefringence is their spread.", "Tensors have x along a and y in the plane of a and b, and a Born tensor is that of the atom at its site's listed position, with a row for each direction of the field. An element's sites are numbered in the structure's order.", "The structure's stability wasn't tested in HSE06.", "The values leave out spin–orbit coupling.", "The remaining notes are on the crystal's structure and ground state.", "The gap in r²SCAN is typically 20 to 30% too narrow, by our tests."], "values": {"electronic_permittivity": 5.9, "refractive_index": 2.43, "principal_refractive_indices": [2.337, 2.382, 2.562], "birefringence": 0.225, "reflectance_below_the_gap": 0.174, "electronic_polarisability_Å3_per_formula_unit": 12.2, "electronic_permittivity_tensor": [[5.46, 0, 0], [0, 6.56, 0], [0, 0, 5.67]], "born_charges_e": [{"site": "Sn", "mean": 3.68, "tensor": [[3.3, 0.19, 0], [0.79, 4.39, 0], [0, 0, 3.35]]}, {"site": "W", "mean": 8.12, "tensor": [[7.62, 0, 0], [0, 8.25, 0.82], [0, -0.07, 8.5]]}, {"site": "O1", "mean": -3.08, "tensor": [[-2.21, -0.43, -0.67], [-0.91, -4.66, 1.83], [-0.29, 1.49, -2.38]]}, {"site": "O2", "mean": -2.81, "tensor": [[-3.25, -0.46, 2.1], [-0.43, -1.65, 0.76], [2.26, 0.61, -3.54]]}]}, "structure": {"cell": {"a": 5.629, "b": 11.713, "c": 5.017}, "sites": [["Sn", "4c", 0.25, 0, 0.2132], ["W", "4d", 0.6616, 0.25, 0.25], ["O", "8e", 0.0965, 0.1049, 0.8988], ["O", "8e", 0.1311, 0.7036, 0.999]], "relaxed_in": "r²SCAN", "starting_structure": "a measured one from the Crystallography Open Database"}, "ground_state": {"method": "r²SCAN", "program": "dft", "energy_above_hull_meV_per_atom": 2, "magnetic_order": "none"}, "notes_on_the_results": {"notes": ["The field's k-mesh was a little too coarse. So the response is corrected by two thirds of the change that r²SCAN shows from that mesh to a converged one, since HSE06's electronic permittivity changed by about that share in our tests. Uncorrected, its mean is 5.80."]}, "run_times": {"this_property": ["HSE06 single point (24 atoms, 18 k-points): 67 s on 16 vCPUs (Intel Xeon).", "HSE06 DFPT permittivity and Born charges with their ground state (24 atoms, 18 k-points): 21 min on 16 vCPUs (Intel Xeon).", "r²SCAN DFPT permittivity and Born charges with their ground state, 2 runs (24 atoms): 58 s (18 k-points) and 5.1 min (48 k-points, 256-point k-mesh for the field's response in a reduced basis) on 16 vCPUs.", "Together these used 7.5 vCPU-hours."]}}